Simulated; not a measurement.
{"formula": "CoVTe4", "space_group": "Pmn2_1", "property": "band gap", "method": {"name": "HSE06, without phonons or spin–orbit coupling", "program": "dft", "known_error": "In our tests HSE06 left no gap in two magnets that are measured to have one of about 1 eV or more."}, "notes": ["The calculation keeps the crystal's symmetry, so it could miss a gap that needs orbitals or charges to order, or atoms to pair.", "The remaining notes are on the crystal's structure and ground state.", "A non-collinear magnetic order, of which none was calculated, may be lower.", "r²SCAN+rVV10 can give a metal moments that are too large, or that the real one lacks, and can choose the wrong order."], "caution": "The crystal's structure or ground state is in some doubt; see the notes after the results.", "values": {"band_gap_eV": 0.0}, "structure": {"cell": {"a": 3.719, "b": 12.384, "c": 12.742}, "sites": [["Co", "2a", 0, 0.0362, 0], ["Co", "2a", 0, 0.2426, 0.4919], ["V", "2a", 0, 0.5522, 0.0015], ["V", "2a", 0, 0.7566, 0.4931], ["Te", "2a", 0, 0.0579, 0.3991], ["Te", "2a", 0, 0.1801, 0.8568], ["Te", "2a", 0, 0.3562, 0.1101], ["Te", "2a", 0, 0.3849, 0.6372], ["Te", "2a", 0, 0.5599, 0.3877], ["Te", "2a", 0, 0.7011, 0.8616], ["Te", "2a", 0, 0.8519, 0.0921], ["Te", "2a", 0, 0.9083, 0.6308]], "relaxed_in": "r²SCAN+rVV10", "starting_structure": "a guess, made by putting other elements into a known structure and scaling its cell"}, "ground_state": {"method": "r²SCAN+rVV10", "program": "dft", "energy_above_hull_meV_per_atom": 72, "band_gap_eV": 0.0, "band_gap_with_spin_orbit_eV": 0.0, "magnetic_order": "ferrimagnetic", "kind_of_order_is_decided_in_this_method": false}, "notes_on_the_results": {"notes": ["Neither spin has a gap at the Fermi level in HSE06.", "The remaining notes are on the crystal's structure and ground state.", "The magnetic order is undecided, since the lowest states are too close to rank with confidence."]}, "run_times": {"this_property": ["HSE06 single point with band energies, 2 runs (24 atoms, 32 k-points, bands at 6 k-points, spin-polarised): 2.8 to 3.4 min each on 32 vCPUs (AMD EPYC).", "PBEsol+U single point, 6 runs (24 atoms, 4 k-points, spin-polarised): 16 to 80 s each on 4 vCPUs, summing to 3.5 min.", "PBEsol+U search for the lowest filling of the orbitals (24 atoms, 4 k-points, spin-polarised, light settings): 93 s on 4 vCPUs (AMD EPYC).", "Together these used 3.6 vCPU-hours."]}}